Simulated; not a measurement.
{"formula": "BaCrO4", "space_group": "Pnma", "property": "relaxed structure and ground state", "method": {"name": "PBE0", "program": "dft", "in_general": "The crystal is relaxed with density functional theory in a plane-wave PAW code, using PBE0, a hybrid functional with a quarter of exact exchange, with spin. DFT starts from a learned potential's guess (PET-MAD or PET-OMat) where that lies near the starting structure, and from the starting structure too where the guess goes far. A few collinear magnetic orders are tried wherever a moment survives, and the relaxation keeps the starting symmetry unless such an order lowers it. All this is at 0 K, for perfectly ordered crystals, without zero-point energy, spin–orbit coupling, a Hubbard U or long-range dispersion forces. Here r²SCAN relaxes each crystal first and searches its magnetic orders. PBE0 then relaxes it again on a coarser k-mesh, and its energy is corrected to the usual mesh by the change that r²SCAN shows between the two. In HSE06, where we tested it, that leaves an error of about 2 meV per atom in an insulator, and up to 20 in a metal. Where both functionals give a crystal no moments and a gap of over 0.15 eV, and r²SCAN shows that the coarser mesh displaces its structure, that is corrected in the same way."}, "structure": {"cell": {"a": 9.079, "b": 5.601, "c": 7.35}, "sites": [["Ba", "4c", 0.1833, 0.25, 0.1549], ["Cr", "4c", 0.0575, 0.25, 0.692], ["O", "4c", 0.1799, 0.25, 0.5323], ["O", "4c", 0.3917, 0.25, 0.8868], ["O", "8d", 0.0809, 0.0133, 0.8187]], "relaxed_in": "PBE0", "starting_structure": "a calculated one from the Materials Project", "before_relaxation": {"space_group": "Pnma", "cell": {"a": 9.153, "b": 5.537, "c": 7.364}, "sites": [["Ba", "4c", 0.1839, 0.25, 0.1549], ["Cr", "4c", 0.0573, 0.25, 0.6943], ["O", "4c", 0.1804, 0.25, 0.5324], ["O", "4c", 0.3895, 0.25, 0.8832], ["O", "8d", 0.0817, 0.0083, 0.8226]]}}, "values": {"volume_Å3_per_atom": 15.57, "density_g_per_cm3": 4.5, "formation_energy_eV_per_atom": -2.26, "band_gap_eV": 5.32, "least_direct_gap_eV": 5.35, "magnetic_order": "none"}, "notes_on_the_results": {"notes": ["Relaxed BaCrO₄: space group Pnma, 24 atoms in the primitive cell, 15.57 Å³ per atom, 4.50 g/cm³", "Neighbours: Ba has 12 O at 2.73 to 3.35 Å. Cr has 4 O (1 at 1.61, 1 at 1.62 and 2 at 1.63 Å) [CrO₄ tetrahedron]. O1 has 1 Cr at 1.62 Å and 3 Ba (1 at 2.77 and 2 at 3.19 Å). O2 has 1 Cr at 1.61 Å and 3 Ba (1 at 2.73 and 2 at 3.35 Å). O3 has 1 Cr at 1.63 Å and 3 Ba (1 at 2.82, 1 at 2.86 and 1 at 2.95 Å). The shortest Ba–Cr distance is 3.59 Å.", "Formation energy: −2.260 eV per atom, from bcc Ba (space group Im-3m), antiferromagnetic bcc Cr (space group Im-3m) and O₂ molecules.", "Magnetism: no moments. No lower state with moments came from a search in r²SCAN, or from a start with high spins in PBE0.", "r²SCAN had relaxed the crystal to 15.40 Å³ per atom.", "Band gap (PBE0): 5.32 eV, indirect, from the zone-boundary point k = (0.5, 0, 0.5) to Γ. The least direct gap is 5.35 eV, at Γ. On this structure r²SCAN's gap is 3.38 eV, and its least direct gap is 3.41 eV. Here k is in the reciprocal axes of the conventional cell."]}, "run_times": {"this_calculation": ["r²SCAN single point, 4 runs (24 atoms): from 10 s (12 k-points) to 93 s (24 k-points, spin-polarised) on 4 vCPUs (Intel Xeon), summing to 3.0 min.", "r²SCAN relaxation (24 atoms, 24 k-points, 8 steps): 22 s on 16 vCPUs (AMD EPYC).", "PBE0 single point, 3 runs (24 atoms, 12 k-points): from 50 s to 2.5 min (spin-polarised) on 16 vCPUs (AMD EPYC), summing to 4.7 min.", "PBEsol+U single point (24 atoms, 8 k-points, spin-polarised): 22 s on 4 vCPUs (Intel Xeon).", "PBE0 relaxation (24 atoms, 12 k-points, 7 steps): 5.0 min on 16 vCPUs (AMD EPYC).", "r²SCAN single point with band energies, 2 runs (24 atoms, 24 k-points): 6 s (bands at 23 k-points) and 13 s (bands at 55 k-points) on 16 vCPUs.", "PBE0 single point with band energies (24 atoms, 18 k-points, bands at 1 k-point): 77 s on 16 vCPUs (Intel Xeon).", "Together these used 3.4 vCPU-hours."]}}